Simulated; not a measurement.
{"material": "Rh₂P on 4H-SiC(000-1)", "family": "contacts to silicon carbide", "design": {"semiconductor": "4H-SiC", "face": "(000-1)", "contact": "Rh2P"}, "name": "Rh₂P on 4H-SiC(000-1)", "semiconductor": "4H-SiC", "semiconductor_face": "(000-1)", "contact": "Rh2P", "contact_structure": "relaxed from COD 1539071", "contact_space_group": "Fm-3m", "spin": "none, so any magnetic order is left out", "terminating_element": null, "segregated_element": null, "method": "Periodic cells of alternating semiconductor and contact, each with two interfaces and its own orientation of the contact, which takes the strain. The learned potential PET-MAD chose each cell's endings and arrangement. Our DFT code then relaxed all but the semiconductor's middle in r²SCAN (PAW, 480 eV). A barrier joins r²SCAN's Fermi level to the bulk's HSE06 band edges through the electrostatic potential in that middle, with spin–orbit coupling in the valence edge. It is the named face's, and the interface energy is the mean of that face's and the opposite one's. The interface energy is against the bulk semiconductor and the strained contact, whose strain energy is the learned potential's, at the chemical potentials given, which are in the middle of any range that is left free, and against the pure element for any added atoms. That with no reservoir has each cell at the potentials that favour it least, of those that the two crystals allow. A relaxation has settled once its forces are under 0.12 eV/Å and the next step promises under 0.03 eV, or once they are under 0.35 eV/Å and two steps have gained under 0.03 eV.", "check_against_measurements": {"summary": "This method failed its comparison with measurements on such contacts. Against 8 published barriers of cleanly laid or reacted contacts on bare 6H-SiC, it was 0.39 eV off (root mean square), and 0.18 eV too high on average. Seven more, on oxygen-covered 3C-SiC, were 0.71 eV too low. Over all 15, the difference between two contacts was 0.51 eV off, which is worse than the 0.41 eV of predicting none, and had the right sign in only 12 of 23 pairs that differ by 0.2 eV or more. Most compounds, and interface energies, are unchecked. The calculated gaps are 0.11 to 0.14 eV under the measured ones in Hara's thesis (Kyoto University). So these values are this method's, and aren't known to be a real contact's.", "properties": {}}, "notes": ["on this polar face the barrier is rough, as the potential's slope in the semiconductor's middle is followed in a straight line to the face", "every interface is clean and at 0 K; the search lets the outer 3 to 4 Å of each crystal mix, which for a reactive metal can take up most or all of the contact, as that may be only 11 Å thick", "the search is short and can miss the lowest arrangement, and the barriers have no image lowering or band bending", "the k-mesh is shifted to leave out the zone's centre, so states at a band's very edge aren't sampled; a negative barrier means that the Fermi level lies in the band, and its size is rough", "VASP supplied the band edges' small steps from the k-mesh to the true extrema, and the spin–orbit shift", "the search could add or remove outer atoms, so the element that meets the contact needn't be the one that usually ends this face"], "electron_barrier_eV": 1.16, "hole_barrier_eV": 1.97, "hse06_band_gap_eV": 3.14, "interface_energy_J_per_m2": 1.42, "interface_energy_with_no_reservoir_J_per_m2": 2.24, "values_are": "means over the cells", "cells_without_a_result": 0, "barrier_standard_error_eV": 0.34, "barrier_standard_error_is": "from these cells' scatter", "chemical_potentials_against_the_elements_eV": {"Si": -0.36, "C": -0.36, "Rh": -0.63, "P": -1.27}, "cells": [{"contact_face": "(100)", "contact_strains_percent": [0.5, -3.3], "area_angstrom2": 73.7, "formula": "C72P20Rh48Si81", "electron_barrier_eV": 0.82, "hole_barrier_eV": 2.31, "interface_energy_J_per_m2": 1.37, "rough_electron_barrier_at_the_opposite_face_eV": 0.92, "k_mesh": [6, 2, 1], "largest_force_eV_per_angstrom": 0.126, "relaxation_settled": true, "thickest_mixed_layer_angstrom": 0.0, "contact_atoms": 68, "contact_atoms_over_3.6_angstrom_from_the_semiconductors": 41, "structure_from_the_learned_potential": {"lattice_angstrom": [[4.614, 2.664, 0.0], [-9.227, 10.655, 0.0], [1.765, -3.219, 34.62]], "species": ["Rh", "Rh", "Rh", "Rh", "Rh", "Rh", "Rh", "Rh", "Rh", "Rh", "P", "P", "P", "P", "P", "Rh", "Rh", "Rh", "Rh", "Rh", "Rh", "Rh", "Rh", "Rh", "Si", "Si", "Si", "Si", "Si", "Si", "Si", "Si", "Si", "C", "C", "C", "C", "C", "C", "C", "C", "C", "Si", "Si", "Si", "Si", "Si", "Si", "Si", "Si", "Si", "C", "C", "C", "C", "C", "C", "C", "C", "C", "Si", "Si", "Si", "Si", "Si", "Si", "Si", "Si", "Si", "C", "C", "C", "C", "C", "C", "C", "C", "C", "Si", "Si", "Si", "Si", "Si", "Si", "Si", "Si", "Si", "C", "C", "C", "C", "C", "C", "C", "C", "C", "Si", "Si", "Si", "Si", "Si", "Si", "Si", "Si", "Si", "C", "C", "C", "C", "C", "C", "C", "C", "C", "Si", "Si", "Si", "Si", "Si", "Si", "Si", "Si", "Si", "C", "C", "C", "C", "C", "C", "C", "C", "C", "Si", "Si", "Si", "Si", "Si", "Si", "Si", "Si", "Si", "C", "C", "C", "C", "C", "C", "C", "C", "C", "Si", "Si", "Si", "Si", "Si", "Si", "Si", "Si", "Si", "C", "C", "C", "C", "C", "C", "C", "C", "C", "Si", "Si", "Si", "Si", "Si", "Si", "Si", "Si", "Si", "Rh", "Rh", "Rh", "Rh", "Rh", "Rh", "Rh", "Rh", "Rh", "P", "P", "P", "P", "P", "Rh", "Rh", "Rh", "Rh", "Rh", "Rh", "Rh", "Rh", "Rh", "Rh", "P", "P", "P", "P", "P", "Rh", "Rh", "Rh", "Rh", "Rh", "Rh", "Rh", "Rh", "Rh", "Rh", "P", "P", "P", "P", "P"], "cartesian_positions_angstrom": [[-3.407, 4.231, -15.076], [-1.099, 5.562, -15.101], [-7.605, 11.428, -14.999], [-6.195, 8.982, -14.992], [-2.458, 7.969, -15.083], [2.608, 4.506, -15.073], [-4.748, 6.612, -14.982], [0.285, 3.206, -14.996], [-3.882, 10.333, -14.88], [-5.278, 12.753, -14.884], [-5.845, 10.816, -13.732], [-1.953, 9.798, -13.642], [-0.161, 1.373, -13.646], [-2.853, 6.159, -13.649], [0.847, 5.067, -13.652], [-2.674, 4.276, -12.43], [-0.688, 6.168, -12.451], [-2.906, 8.156, -12.386], [2.562, 4.032, -12.374], [-4.841, 6.3, -12.222], [-0.021, 3.288, -12.239], [-7.597, 11.548, -12.182], [-6.097, 8.928, -12.178], [-4.562, 11.571, -12.054], [-4.569, 7.967, -10.441], [0.011, 0.033, -10.415], [1.534, 2.712, -10.443], [-3.041, 10.649, -10.41], [-1.554, 7.911, -10.408], [-1.617, 2.701, -10.412], [-6.105, 10.68, -10.351], [-3.051, 5.256, -10.354], [-0.053, 5.389, -10.359], [3.087, 3.562, -9.81], [-3.063, 8.888, -9.798], [1.556, 0.922, -9.806], [-6.113, 8.88, -9.803], [-0.032, 3.578, -9.812], [-4.61, 6.177, -9.808], [-4.567, 11.572, -9.754], [-1.585, 6.202, -9.667], [1.5, 6.185, -9.668], [3.074, 3.556, -7.887], [-3.076, 8.88, -7.881], [-7.682, 11.557, -7.882], [-6.136, 8.882, -7.88], [-0.012, 3.554, -7.883], [-4.621, 6.208, -7.881], [-4.594, 11.558, -7.864], [-1.553, 6.213, -7.812], [1.526, 6.207, -7.812], [0.001, 1.777, -7.278], [-1.54, 9.772, -7.275], [-6.144, 12.436, -7.273], [-4.608, 9.777, -7.27], [-7.672, 9.779, -7.274], [1.532, 4.42, -7.25], [-3.099, 7.111, -7.248], [-1.539, 4.43, -7.229], [-0.011, 7.111, -7.228], [0.001, 1.777, -5.358], [-7.682, 9.773, -5.357], [-6.148, 12.434, -5.358], [-6.153, 7.106, -5.357], [-4.612, 9.772, -5.356], [-0.004, 7.11, -5.337], [-3.085, 7.108, -5.346], [1.537, 4.431, -5.347], [-1.536, 4.435, -5.338], [1.54, 0.891, -4.733], [-6.149, 8.882, -4.732], [-4.61, 11.548, -4.734], [-4.619, 6.222, -4.72], [-3.077, 8.885, -4.729], [-3.079, 3.548, -4.722], [-1.543, 6.216, -4.722], [3.08, 3.551, -4.729], [0.001, 3.547, -4.72], [1.538, 0.888, -2.832], [-6.152, 8.879, -2.832], [-4.614, 11.543, -2.832], [-4.614, 6.215, -2.832], [-3.076, 8.879, -2.832], [-3.076, 3.552, -2.832], [-1.538, 6.215, -2.832], [3.076, 3.552, -2.832], [0.0, 3.552, -2.832], [-6.152, 10.655, -2.209], [-4.614, 7.991, -2.209], [-3.076, 10.655, -2.209], [-3.076, 5.327, -2.209], [-1.538, 7.991, -2.209], [-1.538, 2.664, -2.209], [0.0, 5.327, -2.209], [0.0, 0.0, -2.209], [1.538, 2.664, -2.209], [-6.152, 10.655, -0.315], [-4.614, 7.991, -0.315], [-3.076, 10.655, -0.315], [-3.076, 5.327, -0.315], [-1.538, 7.991, -0.315], [-1.538, 2.664, -0.315], [0.0, 5.327, -0.315], [0.0, 0.0, -0.315], [1.538, 2.664, -0.315], [1.538, 0.888, 0.315], [-6.152, 8.879, 0.315], [-4.614, 11.543, 0.315], [-4.614, 6.215, 0.315], [-3.076, 8.879, 0.315], [-3.076, 3.552, 0.315], [-1.538, 6.215, 0.315], [3.076, 3.552, 0.315], [0.0, 3.552, 0.315], [1.538, 0.888, 2.203], [-6.152, 8.879, 2.203], [-4.614, 11.543, 2.203], [-4.614, 6.215, 2.203], [-3.076, 8.879, 2.203], [-3.076, 3.552, 2.203], [-1.538, 6.215, 2.203], [3.076, 3.552, 2.203], [0.0, 3.552, 2.203], [0.0, 1.776, 2.826], [-7.69, 9.767, 2.826], [-6.152, 12.431, 2.826], [-6.152, 7.103, 2.826], [-4.614, 9.767, 2.826], [0.0, 7.103, 2.826], [-3.076, 7.103, 2.826], [1.538, 4.44, 2.826], [-1.538, 4.44, 2.826], [-0.004, 1.771, 4.725], [-7.692, 9.768, 4.713], [-6.159, 12.428, 4.714], [-6.146, 7.1, 4.709], [-4.613, 9.772, 4.708], [0.005, 7.102, 4.713], [-3.074, 7.104, 4.711], [1.537, 4.438, 4.718], [-1.535, 4.444, 4.719], [1.538, 0.881, 5.368], [-6.148, 8.877, 5.341], [-4.621, 11.546, 5.351], [-4.607, 6.208, 5.358], [-3.072, 8.881, 5.344], [-3.071, 3.554, 5.357], [-1.536, 6.229, 5.363], [3.065, 3.542, 5.36], [-0.003, 3.552, 5.366], [-6.147, 8.872, 7.207], [-3.07, 8.89, 7.211], [-4.632, 11.554, 7.227], [-3.058, 3.548, 7.235], [-4.596, 6.201, 7.235], [-1.534, 6.248, 7.243], [3.055, 3.527, 7.246], [-0.009, 3.538, 7.252], [-7.696, 11.527, 7.258], [-4.599, 7.979, 7.825], [-3.086, 10.67, 7.825], [0.001, 5.349, 7.854], [-1.551, 2.636, 7.867], [4.601, 2.659, 7.878], [-6.136, 10.62, 7.887], [-3.041, 5.322, 7.891], [1.515, 2.641, 7.906], [-1.542, 8.038, 7.903], [-4.611, 7.877, 9.67], [-3.199, 10.733, 9.67], [-0.032, 5.487, 9.702], [-1.413, 2.443, 9.734], [-0.023, 0.299, 9.758], [-5.963, 10.467, 9.767], [-2.868, 5.277, 9.769], [1.221, 2.46, 9.79], [-1.591, 8.274, 9.801], [-0.221, 3.817, 11.178], [1.611, 6.096, 11.204], [-4.575, 11.782, 11.198], [-1.444, 6.514, 11.225], [-3.385, 9.058, 11.233], [-6.169, 8.536, 11.224], [-4.365, 6.206, 11.255], [-7.373, 11.353, 11.299], [2.691, 3.424, 11.3], [0.075, 0.416, 12.726], [-2.635, 5.254, 12.798], [-5.353, 10.085, 12.784], [-1.633, 8.997, 12.801], [1.196, 4.261, 12.899], [0.655, 2.313, 13.972], [-0.725, 4.751, 14.028], [-2.098, 7.133, 14.073], [-3.506, 9.51, 14.077], [-5.825, 8.206, 14.073], [-7.206, 10.601, 14.056], [-4.877, 11.911, 14.06], [-4.421, 5.828, 14.103], [1.59, 6.098, 14.122], [2.975, 3.654, 14.119], [-3.026, 11.39, 15.476], [-3.966, 7.675, 15.504], [-1.152, 2.891, 15.456], [2.491, 1.771, 15.453], [-0.279, 6.619, 15.497], [-4.433, 5.801, 16.881], [-0.712, 4.748, 16.811], [-7.184, 10.588, 16.851], [-3.5, 9.529, 16.878], [2.97, 3.673, 16.807], [-5.809, 8.192, 16.871], [-2.126, 7.133, 16.887], [0.669, 2.338, 16.779], [-4.88, 11.923, 16.813], [1.598, 6.083, 16.861], [-5.333, 10.074, 18.237], [-1.691, 8.976, 18.278], [1.14, 4.207, 18.182], [0.191, 0.483, 18.184], [-2.56, 5.272, 18.244]]}, "structure_relaxed_in_r2scan": {"lattice_angstrom": [[4.614, 2.664, 0.0], [-9.227, 10.655, 0.0], [1.697, -3.29, 34.685]], "species": ["Rh", "Rh", "Rh", "Rh", "Rh", "Rh", "Rh", "Rh", "Rh", "Rh", "P", "P", "P", "P", "P", "Rh", "Rh", "Rh", "Rh", "Rh", "Rh", "Rh", "Rh", "Rh", "Si", "Si", "Si", "Si", "Si", "Si", "Si", "Si", "Si", "C", "C", "C", "C", "C", "C", "C", "C", "C", "Si", "Si", "Si", "Si", "Si", "Si", "Si", "Si", "Si", "C", "C", "C", "C", "C", "C", "C", "C", "C", "Si", "Si", "Si", "Si", "Si", "Si", "Si", "Si", "Si", "C", "C", "C", "C", "C", "C", "C", "C", "C", "Si", "Si", "Si", "Si", "Si", "Si", "Si", "Si", "Si", "C", "C", "C", "C", "C", "C", "C", "C", "C", "Si", "Si", "Si", "Si", "Si", "Si", "Si", "Si", "Si", "C", "C", "C", "C", "C", "C", "C", "C", "C", "Si", "Si", "Si", "Si", "Si", "Si", "Si", "Si", "Si", "C", "C", "C", "C", "C", "C", "C", "C", "C", "Si", "Si", "Si", "Si", "Si", "Si", "Si", "Si", "Si", "C", "C", "C", "C", "C", "C", "C", "C", "C", "Si", "Si", "Si", "Si", "Si", "Si", "Si", "Si", "Si", "C", "C", "C", "C", "C", "C", "C", "C", "C", "Si", "Si", "Si", "Si", "Si", "Si", "Si", "Si", "Si", "Rh", "Rh", "Rh", "Rh", "Rh", "Rh", "Rh", "Rh", "Rh", "P", "P", "P", "P", "P", "Rh", "Rh", "Rh", "Rh", "Rh", "Rh", "Rh", "Rh", "Rh", "Rh", "P", "P", "P", "P", "P", "Rh", "Rh", "Rh", "Rh", "Rh", "Rh", "Rh", "Rh", "Rh", "Rh", "P", "P", "P", "P", "P"], "cartesian_positions_angstrom": [[-3.4, 4.277, -15.045], [-1.085, 5.597, -15.062], [-7.554, 11.484, -14.984], [-6.149, 9.048, -14.978], [-2.383, 8.034, -15.013], [2.679, 4.596, -15.021], [-4.675, 6.697, -14.98], [0.372, 3.282, -14.986], [-3.832, 10.396, -14.82], [-5.229, 12.813, -14.832], [-5.81, 10.87, -13.71], [-1.893, 9.868, -13.631], [-0.1, 1.437, -13.639], [-2.818, 6.238, -13.557], [0.915, 5.104, -13.558], [-2.52, 4.297, -12.469], [-0.619, 6.329, -12.474], [-2.926, 8.272, -12.336], [2.619, 3.995, -12.342], [-4.842, 6.372, -12.259], [0.02, 3.285, -12.256], [-7.578, 11.55, -12.153], [-6.095, 8.986, -12.15], [-4.565, 11.573, -11.967], [-4.572, 7.948, -10.447], [0.013, 0.034, -10.398], [1.523, 2.727, -10.446], [-3.042, 10.652, -10.4], [-1.517, 7.889, -10.435], [-1.617, 2.732, -10.433], [-6.111, 10.681, -10.329], [-3.04, 5.226, -10.377], [-0.071, 5.411, -10.38], [3.093, 3.575, -9.801], [-3.049, 8.883, -9.807], [1.551, 0.932, -9.783], [-6.11, 8.871, -9.783], [-0.035, 3.597, -9.783], [-4.594, 6.164, -9.783], [-4.568, 11.57, -9.727], [-1.6, 6.197, -9.651], [1.489, 6.172, -9.651], [3.069, 3.564, -7.892], [-3.067, 8.867, -7.895], [-7.684, 11.562, -7.882], [-6.134, 8.875, -7.883], [-0.015, 3.563, -7.887], [-4.611, 6.195, -7.886], [-4.594, 11.554, -7.865], [-1.559, 6.207, -7.818], [1.521, 6.202, -7.818], [-0.001, 1.78, -7.269], [-1.534, 9.764, -7.272], [-6.141, 12.439, -7.268], [-4.602, 9.77, -7.27], [-7.67, 9.779, -7.27], [1.532, 4.42, -7.232], [-3.096, 7.109, -7.233], [-1.545, 4.426, -7.212], [-0.015, 7.102, -7.212], [0.0, 1.778, -5.36], [-7.68, 9.772, -5.363], [-6.148, 12.436, -5.361], [-6.15, 7.103, -5.363], [-4.607, 9.768, -5.364], [-0.006, 7.109, -5.336], [-3.084, 7.108, -5.347], [1.537, 4.43, -5.346], [-1.537, 4.434, -5.336], [1.543, 0.89, -4.73], [-6.146, 8.882, -4.73], [-4.608, 11.546, -4.733], [-4.618, 6.222, -4.713], [-3.074, 8.885, -4.722], [-3.08, 3.547, -4.713], [-1.545, 6.215, -4.713], [3.081, 3.551, -4.722], [0.002, 3.546, -4.713], [1.538, 0.888, -2.832], [-6.152, 8.879, -2.832], [-4.614, 11.543, -2.832], [-4.614, 6.215, -2.832], [-3.076, 8.879, -2.832], [-3.076, 3.552, -2.832], [-1.538, 6.215, -2.832], [3.076, 3.552, -2.832], [0.0, 3.552, -2.832], [-6.152, 10.655, -2.209], [-4.614, 7.991, -2.209], [-3.076, 10.655, -2.209], [-3.076, 5.327, -2.209], [-1.538, 7.991, -2.209], [-1.538, 2.664, -2.209], [0.0, 5.327, -2.209], [0.0, 0.0, -2.209], [1.538, 2.664, -2.209], [-6.152, 10.655, -0.315], [-4.614, 7.991, -0.315], [-3.076, 10.655, -0.315], [-3.076, 5.327, -0.315], [-1.538, 7.991, -0.315], [-1.538, 2.664, -0.315], [0.0, 5.327, -0.315], [0.0, 0.0, -0.315], [1.538, 2.664, -0.315], [1.538, 0.888, 0.315], [-6.152, 8.879, 0.315], [-4.614, 11.543, 0.315], [-4.614, 6.215, 0.315], [-3.076, 8.879, 0.315], [-3.076, 3.552, 0.315], [-1.538, 6.215, 0.315], [3.076, 3.552, 0.315], [0.0, 3.552, 0.315], [1.538, 0.888, 2.203], [-6.152, 8.879, 2.203], [-4.614, 11.543, 2.203], [-4.614, 6.215, 2.203], [-3.076, 8.879, 2.203], [-3.076, 3.552, 2.203], [-1.538, 6.215, 2.203], [3.076, 3.552, 2.203], [0.0, 3.552, 2.203], [0.0, 1.776, 2.826], [-7.69, 9.767, 2.826], [-6.152, 12.431, 2.826], [-6.152, 7.103, 2.826], [-4.614, 9.767, 2.826], [0.0, 7.103, 2.826], [-3.076, 7.103, 2.826], [1.538, 4.44, 2.826], [-1.538, 4.44, 2.826], [0.005, 1.775, 4.722], [-7.688, 9.766, 4.723], [-6.151, 12.43, 4.719], [-6.153, 7.102, 4.723], [-4.614, 9.767, 4.723], [-0.0, 7.103, 4.719], [-3.077, 7.103, 4.723], [1.539, 4.44, 4.718], [-1.534, 4.442, 4.722], [1.544, 0.885, 5.36], [-6.15, 8.877, 5.359], [-4.616, 11.545, 5.355], [-4.615, 6.211, 5.357], [-3.078, 8.879, 5.36], [-3.073, 3.553, 5.347], [-1.539, 6.22, 5.361], [3.078, 3.552, 5.347], [0.003, 3.552, 5.356], [-6.146, 8.874, 7.25], [-3.076, 8.882, 7.25], [-4.619, 11.545, 7.246], [-3.07, 3.552, 7.23], [-4.615, 6.206, 7.246], [-1.538, 6.23, 7.253], [3.08, 3.553, 7.231], [0.005, 3.553, 7.248], [-7.674, 11.533, 7.254], [-4.608, 7.975, 7.861], [-3.084, 10.663, 7.86], [0.005, 5.34, 7.854], [-1.541, 2.661, 7.853], [4.614, 2.672, 7.865], [-6.136, 10.638, 7.896], [-3.069, 5.321, 7.866], [1.551, 2.659, 7.854], [-1.543, 8.008, 7.897], [-4.591, 7.904, 9.733], [-3.137, 10.712, 9.73], [-0.016, 5.372, 9.728], [-1.528, 2.67, 9.731], [0.002, 0.079, 9.745], [-6.086, 10.577, 9.803], [-3.024, 5.281, 9.744], [1.563, 2.632, 9.727], [-1.578, 8.074, 9.806], [0.054, 3.593, 11.114], [1.554, 6.148, 11.264], [-4.581, 11.667, 11.258], [-1.528, 6.267, 11.185], [-3.234, 9.004, 11.235], [-6.121, 8.681, 11.226], [-4.507, 6.177, 11.263], [-7.609, 11.535, 11.187], [3.027, 3.6, 11.249], [0.129, 0.401, 12.88], [-2.669, 5.245, 12.913], [-5.319, 10.066, 12.91], [-1.642, 8.995, 12.921], [1.178, 4.251, 12.969], [0.641, 2.324, 14.074], [-0.752, 4.734, 14.111], [-2.119, 7.113, 14.138], [-3.497, 9.495, 14.165], [-5.828, 8.209, 14.143], [-7.203, 10.604, 14.104], [-4.87, 11.896, 14.152], [-4.445, 5.816, 14.178], [1.559, 6.079, 14.189], [2.968, 3.647, 14.155], [-3.022, 11.393, 15.572], [-3.97, 7.661, 15.593], [-1.179, 2.88, 15.541], [2.471, 1.777, 15.535], [-0.3, 6.601, 15.581], [-4.446, 5.787, 16.958], [-0.73, 4.743, 16.913], [-7.191, 10.589, 16.932], [-3.507, 9.529, 16.974], [2.951, 3.663, 16.886], [-5.812, 8.187, 16.949], [-2.14, 7.126, 16.98], [0.644, 2.333, 16.871], [-4.889, 11.921, 16.905], [1.584, 6.071, 16.942], [-5.336, 10.07, 18.325], [-1.71, 8.964, 18.362], [1.117, 4.19, 18.275], [0.171, 0.476, 18.27], [-2.57, 5.27, 18.332]]}}, {"contact_face": "(111)", "contact_strains_percent": [4.5, 4.5], "area_angstrom2": 57.4, "formula": "C56P16Rh36Si64", "electron_barrier_eV": 1.5, "hole_barrier_eV": 1.64, "interface_energy_J_per_m2": 1.47, "rough_electron_barrier_at_the_opposite_face_eV": 0.96, "k_mesh": [4, 4, 1], "largest_force_eV_per_angstrom": 0.04, "relaxation_settled": true, "thickest_mixed_layer_angstrom": 0.5, "contact_atoms": 52, "contact_atoms_over_3.6_angstrom_from_the_semiconductors": 28, "structure_from_the_learned_potential": {"lattice_angstrom": [[6.152, 5.327, 0.0], [-7.689, 2.664, 0.0], [-3.052, -0.007, 35.367]], "species": ["Rh", "Rh", "Rh", "Rh", "Rh", "Rh", "Rh", "P", "P", "P", "P", "Rh", "Rh", "Rh", "Rh", "Si", "Si", "Si", "Si", "Si", "Si", "Si", "C", "C", "C", "C", "C", "C", "C", "Si", "Si", "Si", "Si", "Si", "Si", "Si", "C", "C", "C", "C", "C", "C", "C", "Si", "Si", "Si", "Si", "Si", "Si", "Si", "C", "C", "C", "C", "C", "C", "C", "Si", "Si", "Si", "Si", "Si", "Si", "Si", "C", "C", "C", "C", "C", "C", "C", "Si", "Si", "Si", "Si", "Si", "Si", "Si", "C", "C", "C", "C", "C", "C", "C", "Si", "Si", "Si", "Si", "Si", "Si", "Si", "C", "C", "C", "C", "C", "C", "C", "Si", "Si", "Si", "Si", "Si", "Si", "Si", "C", "C", "C", "C", "C", "C", "C", "Si", "Si", "Si", "Si", "Si", "Si", "Si", "C", "C", "C", "C", "C", "C", "C", "Si", "Si", "Si", "Si", "Si", "Si", "Si", "Rh", "Rh", "Rh", "Rh", "Rh", "Si", "Rh", "Rh", "Rh", "Rh", "P", "P", "P", "P", "Rh", "Rh", "Rh", "Rh", "Rh", "Rh", "Rh", "Rh", "P", "P", "P", "P", "Rh", "Rh", "Rh", "Rh", "Rh", "Rh", "Rh", "Rh", "P", "P", "P", "P"], "cartesian_positions_angstrom": [[-1.555, 5.359, -15.198], [-0.785, 1.306, -15.199], [2.337, 4.001, -15.198], [-4.616, 2.669, -15.131], [-2.339, 3.092, -13.573], [0.774, 5.816, -13.566], [1.564, 1.759, -13.572], [-1.396, 5.201, -12.963], [2.121, 3.936, -12.961], [-0.729, 1.527, -12.962], [-4.609, 2.682, -12.795], [-1.347, 7.506, -12.737], [3.404, 5.739, -12.74], [-3.603, 5.39, -12.733], [-0.004, 3.556, -11.986], [-1.518, 7.944, -10.473], [3.112, 5.372, -10.474], [-3.128, 5.339, -10.471], [-4.612, 2.668, -10.464], [-1.527, 2.656, -10.298], [-0.012, 5.33, -10.301], [1.545, 2.68, -10.301], [-6.141, 3.547, -9.809], [-3.086, 3.549, -9.807], [1.541, 6.231, -9.809], [-1.567, 6.189, -9.767], [-1.498, 0.879, -9.767], [3.067, 3.595, -9.766], [0.002, 3.556, -9.676], [-6.148, 3.549, -7.886], [-3.082, 3.555, -7.885], [1.542, 6.224, -7.886], [-1.549, 6.21, -7.87], [3.076, 3.569, -7.869], [-1.525, 0.884, -7.87], [0.001, 3.554, -7.803], [-4.616, 4.446, -7.269], [-0.002, 7.102, -7.269], [-3.072, 1.778, -7.269], [4.614, 4.442, -7.25], [0.009, 1.77, -7.244], [-1.549, 4.438, -7.244], [1.541, 4.455, -7.244], [0.003, 1.772, -5.344], [1.542, 4.447, -5.344], [-4.615, 4.441, -5.359], [4.614, 4.442, -5.351], [-3.075, 1.779, -5.358], [-1.544, 4.442, -5.344], [0.001, 7.104, -5.359], [-6.149, 3.55, -4.725], [3.076, 3.552, -4.724], [-3.079, 3.552, -4.725], [-1.537, 6.218, -4.725], [-1.539, 0.89, -4.724], [0.0, 3.553, -4.724], [1.539, 6.221, -4.725], [-6.152, 3.552, -2.832], [3.076, 3.552, -2.832], [-3.076, 3.552, -2.832], [-1.538, 6.215, -2.832], [-1.538, 0.888, -2.832], [0.0, 3.552, -2.832], [1.538, 6.215, -2.832], [-4.614, 2.664, -2.209], [-3.076, 5.327, -2.209], [-1.538, 2.664, -2.209], [0.0, 5.327, -2.209], [0.0, 0.0, -2.209], [1.538, 2.664, -2.209], [3.076, 5.327, -2.209], [-4.614, 2.664, -0.315], [-3.076, 5.327, -0.315], [-1.538, 2.664, -0.315], [0.0, 5.327, -0.315], [0.0, 0.0, -0.315], [1.538, 2.664, -0.315], [3.076, 5.327, -0.315], [-6.152, 3.552, 0.315], [3.076, 3.552, 0.315], [-3.076, 3.552, 0.315], [-1.538, 6.215, 0.315], [-1.538, 0.888, 0.315], [0.0, 3.552, 0.315], [1.538, 6.215, 0.315], [-6.152, 3.552, 2.203], [3.076, 3.552, 2.203], [-3.076, 3.552, 2.203], [-1.538, 6.215, 2.203], [-1.538, 0.888, 2.203], [0.0, 3.552, 2.203], [1.538, 6.215, 2.203], [0.0, 1.776, 2.826], [1.538, 4.44, 2.826], [-4.614, 4.44, 2.826], [4.614, 4.44, 2.826], [-3.076, 1.776, 2.826], [-1.538, 4.44, 2.826], [0.0, 7.103, 2.826], [-0.005, 1.78, 4.716], [1.536, 4.44, 4.741], [-4.603, 4.429, 4.724], [4.613, 4.435, 4.71], [-3.072, 1.785, 4.725], [-1.55, 4.431, 4.721], [0.002, 7.108, 4.709], [-6.151, 3.562, 5.332], [3.089, 3.531, 5.355], [-3.073, 3.546, 5.417], [-1.536, 6.206, 5.316], [-1.542, 0.884, 5.339], [-0.024, 3.552, 5.369], [1.543, 6.238, 5.355], [-1.508, 6.198, 7.183], [-6.172, 3.589, 7.209], [-1.547, 0.848, 7.222], [1.55, 6.261, 7.244], [3.094, 3.509, 7.243], [-0.049, 3.559, 7.268], [-3.07, 3.538, 7.365], [-1.527, 7.967, 7.754], [3.067, 5.282, 7.802], [1.492, 2.698, 7.828], [0.043, 5.368, 7.836], [-4.674, 2.748, 7.951], [-2.989, 5.326, 7.949], [-1.565, 2.558, 7.981], [-1.311, 7.69, 9.559], [2.826, 4.951, 9.621], [1.27, 3.129, 9.657], [0.229, 5.709, 9.732], [-2.534, 5.5, 9.876], [-5.067, 3.025, 9.883], [-1.572, 2.043, 9.916], [-0.777, 4.022, 10.968], [4.618, 4.992, 11.003], [0.595, 1.426, 11.003], [-3.851, 1.388, 10.996], [-4.566, 5.263, 11.06], [-3.034, 3.541, 11.554], [1.556, 4.437, 12.589], [-1.6, 1.893, 12.699], [-2.304, 5.662, 12.708], [-5.251, 3.093, 12.728], [-7.642, 2.64, 13.315], [-0.646, 4.027, 13.413], [2.277, 6.557, 13.424], [3.043, 2.727, 13.457], [3.894, 4.886, 14.083], [0.791, 2.191, 14.091], [0.007, 6.22, 14.118], [-3.058, 3.558, 14.215], [-7.667, 2.662, 15.656], [-3.826, 1.305, 15.703], [-4.607, 5.346, 15.721], [-0.722, 3.994, 15.701], [3.874, 4.89, 16.415], [0.019, 6.214, 16.43], [0.782, 2.216, 16.416], [-3.051, 3.55, 16.469], [-5.361, 3.102, 17.16], [-1.513, 1.773, 17.159], [-2.282, 5.771, 17.162], [1.557, 4.441, 17.192], [3.887, 4.888, 18.721], [0.007, 6.226, 18.729], [0.79, 2.197, 18.722], [-3.052, 3.548, 18.739], [1.561, 4.438, 19.479], [-2.274, 5.8, 19.456], [-1.496, 1.75, 19.451], [-5.39, 3.103, 19.451]]}, "structure_relaxed_in_r2scan": {"lattice_angstrom": [[6.152, 5.327, 0.0], [-7.689, 2.664, 0.0], [-2.975, 0.01, 35.327]], "species": ["Rh", "Rh", "Rh", "Rh", "Rh", "Rh", "Rh", "P", "P", "P", "P", "Rh", "Rh", "Rh", "Rh", "Si", "Si", "Si", "Si", "Si", "Si", "Si", "C", "C", "C", "C", "C", "C", "C", "Si", "Si", "Si", "Si", "Si", "Si", "Si", "C", "C", "C", "C", "C", "C", "C", "Si", "Si", "Si", "Si", "Si", "Si", "Si", "C", "C", "C", "C", "C", "C", "C", "Si", "Si", "Si", "Si", "Si", "Si", "Si", "C", "C", "C", "C", "C", "C", "C", "Si", "Si", "Si", "Si", "Si", "Si", "Si", "C", "C", "C", "C", "C", "C", "C", "Si", "Si", "Si", "Si", "Si", "Si", "Si", "C", "C", "C", "C", "C", "C", "C", "Si", "Si", "Si", "Si", "Si", "Si", "Si", "C", "C", "C", "C", "C", "C", "C", "Si", "Si", "Si", "Si", "Si", "Si", "Si", "C", "C", "C", "C", "C", "C", "C", "Si", "Si", "Si", "Si", "Si", "Si", "Si", "Rh", "Rh", "Rh", "Rh", "Rh", "Si", "Rh", "Rh", "Rh", "Rh", "P", "P", "P", "P", "Rh", "Rh", "Rh", "Rh", "Rh", "Rh", "Rh", "Rh", "P", "P", "P", "P", "Rh", "Rh", "Rh", "Rh", "Rh", "Rh", "Rh", "Rh", "P", "P", "P", "P"], "cartesian_positions_angstrom": [[-1.571, 5.359, -15.206], [-0.798, 1.294, -15.206], [2.313, 3.999, -15.22], [-4.646, 2.666, -15.078], [-2.341, 3.082, -13.54], [0.756, 5.816, -13.524], [1.576, 1.768, -13.522], [-1.393, 5.183, -12.99], [2.103, 3.944, -13.001], [-0.719, 1.541, -12.99], [-4.61, 2.67, -12.747], [-1.37, 7.508, -12.73], [3.404, 5.725, -12.731], [-3.591, 5.414, -12.722], [-0.005, 3.557, -11.917], [-1.522, 7.941, -10.48], [3.113, 5.368, -10.48], [-3.125, 5.339, -10.477], [-4.611, 2.664, -10.441], [-1.538, 2.652, -10.292], [-0.007, 5.337, -10.292], [1.554, 2.667, -10.297], [-6.146, 3.542, -9.804], [-3.084, 3.552, -9.8], [1.546, 6.225, -9.801], [-1.564, 6.188, -9.764], [-1.499, 0.878, -9.763], [3.068, 3.591, -9.764], [0.005, 3.551, -9.677], [-6.149, 3.546, -7.89], [-3.08, 3.553, -7.889], [1.543, 6.22, -7.889], [-1.546, 6.207, -7.876], [3.075, 3.566, -7.876], [-1.524, 0.884, -7.875], [0.002, 3.552, -7.806], [-4.615, 4.443, -7.264], [-0.0, 7.101, -7.263], [-3.071, 1.777, -7.263], [4.615, 4.44, -7.248], [0.01, 1.77, -7.24], [-1.546, 4.436, -7.24], [1.541, 4.451, -7.239], [0.004, 1.771, -5.345], [1.541, 4.446, -5.345], [-4.614, 4.44, -5.359], [4.614, 4.44, -5.352], [-3.075, 1.777, -5.359], [-1.543, 4.44, -5.346], [0.001, 7.103, -5.359], [-6.148, 3.55, -4.724], [3.077, 3.551, -4.724], [-3.079, 3.551, -4.724], [-1.537, 6.217, -4.724], [-1.539, 0.888, -4.724], [0.0, 3.552, -4.724], [1.539, 6.219, -4.724], [-6.152, 3.552, -2.832], [3.076, 3.552, -2.832], [-3.076, 3.552, -2.832], [-1.538, 6.215, -2.832], [-1.538, 0.888, -2.832], [0.0, 3.552, -2.832], [1.538, 6.215, -2.832], [-4.614, 2.664, -2.209], [-3.076, 5.327, -2.209], [-1.538, 2.664, -2.209], [0.0, 5.327, -2.209], [0.0, 0.0, -2.209], [1.538, 2.664, -2.209], [3.076, 5.327, -2.209], [-4.614, 2.664, -0.315], [-3.076, 5.327, -0.315], [-1.538, 2.664, -0.315], [0.0, 5.327, -0.315], [0.0, 0.0, -0.315], [1.538, 2.664, -0.315], [3.076, 5.327, -0.315], [-6.152, 3.552, 0.315], [3.076, 3.552, 0.315], [-3.076, 3.552, 0.315], [-1.538, 6.215, 0.315], [-1.538, 0.888, 0.315], [0.0, 3.552, 0.315], [1.538, 6.215, 0.315], [-6.152, 3.552, 2.203], [3.076, 3.552, 2.203], [-3.076, 3.552, 2.203], [-1.538, 6.215, 2.203], [-1.538, 0.888, 2.203], [0.0, 3.552, 2.203], [1.538, 6.215, 2.203], [0.0, 1.776, 2.826], [1.538, 4.44, 2.826], [-4.614, 4.44, 2.826], [4.614, 4.44, 2.826], [-3.076, 1.776, 2.826], [-1.538, 4.44, 2.826], [0.0, 7.103, 2.826], [-0.009, 1.779, 4.719], [1.532, 4.44, 4.744], [-4.606, 4.428, 4.726], [4.612, 4.435, 4.712], [-3.073, 1.785, 4.728], [-1.554, 4.431, 4.724], [-0.0, 7.11, 4.712], [-6.156, 3.561, 5.33], [3.086, 3.531, 5.349], [-3.076, 3.546, 5.415], [-1.538, 6.207, 5.315], [-1.544, 0.882, 5.339], [-0.029, 3.552, 5.367], [1.541, 6.239, 5.35], [-1.512, 6.204, 7.182], [-6.182, 3.585, 7.21], [-1.556, 0.85, 7.226], [1.538, 6.257, 7.241], [3.088, 3.513, 7.237], [-0.052, 3.555, 7.27], [-3.081, 3.541, 7.374], [-1.539, 7.971, 7.757], [3.057, 5.282, 7.797], [1.488, 2.692, 7.828], [0.032, 5.367, 7.834], [-4.689, 2.745, 7.955], [-2.993, 5.336, 7.948], [-1.575, 2.556, 7.983], [-1.34, 7.718, 9.572], [2.808, 4.948, 9.615], [1.283, 3.13, 9.659], [0.214, 5.714, 9.727], [-2.553, 5.496, 9.884], [-5.072, 3.016, 9.906], [-1.588, 2.068, 9.928], [-0.781, 4.036, 10.971], [4.581, 5.007, 10.996], [0.589, 1.45, 11.012], [-3.891, 1.357, 11.003], [-4.566, 5.253, 11.082], [-3.048, 3.525, 11.496], [1.55, 4.417, 12.596], [-1.647, 1.911, 12.645], [-2.29, 5.664, 12.658], [-5.226, 3.1, 12.708], [-7.622, 2.611, 13.355], [-0.671, 4.024, 13.413], [2.271, 6.541, 13.418], [3.03, 2.749, 13.45], [3.927, 4.9, 14.059], [0.756, 2.165, 14.063], [0.015, 6.219, 14.116], [-3.034, 3.585, 14.214], [-7.652, 2.655, 15.675], [-3.799, 1.314, 15.682], [-4.607, 5.358, 15.697], [-0.677, 3.998, 15.692], [3.889, 4.89, 16.398], [0.058, 6.222, 16.426], [0.813, 2.215, 16.404], [-3.025, 3.552, 16.453], [-5.324, 3.109, 17.141], [-1.482, 1.789, 17.134], [-2.252, 5.757, 17.133], [1.593, 4.458, 17.195], [3.958, 4.902, 18.69], [0.038, 6.257, 18.718], [0.83, 2.189, 18.706], [-3.014, 3.552, 18.712], [1.616, 4.444, 19.457], [-2.221, 5.808, 19.424], [-1.436, 1.762, 19.423], [-5.333, 3.116, 19.426]]}}], "notes_on_the_results": {"notes": ["the search could add or remove atoms at the chemical potentials given, as if from a reservoir, and the interface energy includes what that gained; had the two crystals been their only source, with pure elements left over, the same cells would give 2.24 J/m², or less if those elements reacted in turn"]}, "run_times": ["structure search with the learned potential PET-MAD, 4 runs (125 to 221 atoms): 671 to 1,196 s each on 16 vCPUs (AMD EPYC, Intel Xeon).", "r²SCAN relaxation in our DFT code, 2 runs (172 to 221 atoms): 136 to 1,028 s each on 16 vCPUs (AMD EPYC, Intel Xeon).", "r²SCAN single point in our DFT code (221 atoms): 898 s on 16 vCPUs (AMD EPYC).", "r²SCAN single point in our DFT code (172 atoms): 147 s on 16 vCPUs (AMD EPYC)."]}